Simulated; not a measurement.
{"formula": "RbLa9Ir4O24", "space_group": "I4/m", "property": "band gap and magnetic moments under pressure", "method": {"name": "r²SCAN, from cells of slightly less and more volume with the shape and atoms relaxed, at 0 K", "program": "dft", "known_error": "In our tests of r²SCAN on nine mostly stiff crystals without moments, the gap's dE/d ln V was on average 1.0 eV from the measured one and its dE/dP 7 meV per GPa, though a soft crystal's error per GPa can be many times that, and those tests say nothing of a magnet's slopes."}, "notes": ["The remaining notes are on the crystal's structure and ground state.", "The ground state's band edges weren't searched for again with spin–orbit coupling, so its gap with that may be too wide. The ground state's two gaps alone don't show whether spin–orbit coupling has inverted the bands.", "The magnetic orders were compared without spin–orbit coupling, which is strong on Ir, and can change which is lowest.", "r²SCAN can choose the wrong magnetic order, or give one to a crystal that really has none."], "caution": "Some of these results are doubtful; see the notes after them.", "structure": {"cell": {"a": 7.729, "c": 17.964}, "sites": [["Rb", "2a", 0, 0, 0], ["La", "2b", 0, 0, 0.5], ["La", "16i", 0.1824, 0.3161, 0.3552], ["Ir", "4c", 0, 0.5, 0], ["Ir", "4e", 0, 0, 0.2603], ["O", "4e", 0, 0, 0.1512], ["O", "4e", 0, 0, 0.3728], ["O", "8h", 0.2074, 0.633, 0], ["O", "16i", 0.0602, 0.7554, 0.2656], ["O", "16i", 0.0987, 0.3675, 0.0879]], "relaxed_in": "r²SCAN", "starting_structure": "a measured one from the Crystallography Open Database"}, "values": {"gap_slope_with_pressure_meV_per_GPa": -1.3, "gap_slope_with_log_volume_eV": 0.16, "least_direct_gap_slope_with_log_volume_eV": 0.04, "log_moment_slope_with_log_volume": 0.13, "hydrostatic_bulk_modulus_GPa": 124}, "ground_state": {"method": "r²SCAN", "program": "dft", "energy_above_hull_meV_per_atom": 0, "band_gap_eV": 0.11, "band_gap_with_spin_orbit_eV": 0.24, "magnetic_order": "antiferromagnetic"}, "notes_on_the_results": {"notes": ["With 1% less and more volume (steps of 0.01 in ln V), and the shape and atoms relaxed, in the same magnetic order, the pressure changes by +1.27 and −1.21 GPa, which is a bulk modulus of 124 GPa. Each 1% of volume changes a by 0.44% and c by 0.13%.", "The r²SCAN gap changes by −2 meV when squeezed and by +2 meV when stretched, so dE/d ln V is 0.16 eV and dE/dP is −1.3 meV per GPa.", "The least direct gap changes by 0 meV when squeezed and by 0 meV when stretched, so its dE/d ln V is 0.04 eV and its dE/dP is −0.3 meV per GPa.", "The integral of the spin density's size, which is 0.21 μB per atom, changes by −0.13% when squeezed and by +0.13% when stretched, so d ln m/d ln V is 0.13.", "A slope of under 1 eV in the volume is within the method's error, so even its sign is unsure.", "Spin–orbit coupling may invert the bands, and these values, which leave it out, could then be far off.", "The remaining notes are on the crystal's structure and ground state.", "In its magnetic order, a distortion shifts atoms by up to 0.03 Å, which is averaged out in the structure that is given.", "Without a U, the gap in r²SCAN of a compound with moments on an open d shell can be several times too narrow.", "By the formula's charges, its Ir has four 5d electrons, and in an octahedron spin–orbit coupling usually leaves such an ion with no moment (J = 0). So the real crystal may well have no moments on Ir, and no order of them. In our tests K₂OsBr₆ and Ba₂YIrO₆ kept their moments even with the coupling, though both are really non-magnetic (Warzanowski et al., doi:10.1103/PhysRevB.108.125120, 2023; and Hammerath et al., arXiv:1707.06027, 2017)."]}, "run_times": {"this_property": ["r²SCAN relaxation in a fixed cell, 5 runs (76 atoms, 75 k-points, spin-polarised): from 2.0 min (1 step) to 6.5 min (7 steps) on 16 vCPUs (AMD EPYC), summing to 23 min.", "r²SCAN single point with band energies, 3 runs (76 atoms, 75 k-points, bands at 34 k-points, spin-polarised): 3.8 to 5.7 min each on 16 vCPUs (AMD EPYC), summing to 14 min.", "Together these used 9.7 vCPU-hours."]}}